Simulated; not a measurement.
{"formula": "Sr4Hf3O10", "space_group": "Cmce", "property": "relaxed structure and formation energy", "method": {"name": "r²SCAN", "program": "dft", "known_error": "On oxides and halides in our tests, it missed measured formation enthalpies by 0.07 eV per atom and volumes by 1% on average. Its competing phases and elements may have used any of our builds. Put on one zero, their energies agreed within 0.13 meV per atom in nine of ten, but about one magnetic run in fifty ended in another state."}, "notes": ["The values with spin–orbit coupling rest on a further run, with no atom moved. All the others leave it out.", "The hull is built from a list of measured and predicted phases of these elements, in the same method. Most of those were relaxed by a learned potential and then loosely by DFT, which in a few left the potential's cell as it was.", "In our tests the cohesive energies of 22 transition metals missed by 0.4 eV per atom on average, and a compound carries its elements' errors in proportion.", "A label such as Sr1 counts that element's sites, in the structure's order.", "The formation energy is relative to fcc Sr (ferromagnetic in r²SCAN, unlike the real metal; the moments lower that metal by about 8 meV per Sr atom), hcp Hf and O₂ molecules.", "The relaxed crystal is itself among the listed phases, one from the Materials Project.", "The gap in r²SCAN is typically 20 to 30% too narrow, by our tests."], "caution": "Some of these results are doubtful; see the notes after them.", "values": {"formation_energy_eV_per_atom": -3.562, "energy_above_hull_meV_per_atom": 10, "cohesive_energy_eV_per_atom": 6.78, "band_gap_eV": 4.81, "gap_is_direct": false, "least_direct_gap_eV": 4.83, "density_g_per_cm3": 7.15, "volume_Å3_per_atom": 14.3, "magnetic_order": "none", "formation_energy_with_spin_orbit_eV_per_atom": -3.561, "band_gap_with_spin_orbit_eV": 4.73, "least_direct_gap_with_spin_orbit_eV": 4.73, "dimensions_of_bonding": 3, "is_polar": false, "nearest_neighbours_Å": {"Hf–O": 2.07, "Sr–O": 2.45}, "neighbours": {"Sr1": "7 O (1 at 2.45, 2 at 2.53 and 4 at 2.87 Å) [2 more O at 3.11 Å]", "Sr2": "12 O at 2.60 to 3.22 Å [distorted SrO₁₂ cuboctahedron]", "Hf1 and Hf2": "6 O at 2.07 to 2.10 Å [HfO₆ octahedron]", "O1": "2 Hf at 2.07 and 2.10 Å (180° apart) and 4 Sr at 2.87 Å", "O2": "1 Hf at 2.08 Å and 5 Sr (1 at 2.45 and 4 at 2.87 Å)", "O3 and O4": "2 Hf at 2.07 to 2.08 Å (155 to 157° apart) and 4 Sr (2 at 2.53 to 2.63 and 2 at 3.11 to 3.22 Å)"}, "shortest_distances_of_other_pairs_Å": {"Sr–Hf": 3.45, "Sr–Sr": 3.89}, "lowest_mixture_of_other_formulas": [{"formula": "SrHfO3", "space_group": "Pnma", "share_of_atoms": 0.882, "formation_energy_eV_per_atom": -3.652, "structure_is_from": "the Materials Project"}, {"formula": "SrO", "space_group": "Fm-3m", "share_of_atoms": 0.118, "formation_energy_eV_per_atom": -2.976, "structure_is_from": "the Materials Project"}], "energy_above_that_mixture_meV_per_atom": 10}, "structure": {"cell": {"a": 29.566, "b": 5.734, "c": 5.734}, "sites": [["Sr", "8d", 0.2943, 0, 0], ["Sr", "8d", 0.4303, 0, 0], ["Hf", "4a", 0, 0, 0], ["Hf", "8d", 0.141, 0, 0], ["O", "8d", 0.0702, 0, 0], ["O", "8d", 0.2114, 0, 0], ["O", "8f", 0, 0.195, 0.305], ["O", "16g", 0.1399, 0.2, 0.7]], "relaxed_in": "r²SCAN", "before_relaxation": {"source": "a calculated one from the Alexandria database", "space_group": "Cmce", "cell": {"a": 29.673, "b": 5.778, "c": 5.778}, "sites": [["Sr", "8d", 0.2945, 0, 0], ["Sr", "8d", 0.4303, 0, 0], ["Hf", "4a", 0, 0, 0], ["Hf", "8d", 0.1411, 0, 0], ["O", "8d", 0.0701, 0, 0], ["O", "8d", 0.2114, 0, 0], ["O", "8f", 0, 0.1972, 0.3028], ["O", "16g", 0.1398, 0.2026, 0.7026]]}}, "notes_on_the_results": {"notes": ["A learned potential took the relaxation's first steps, and DFT finished it. Its relaxation looked for no distortion of lower symmetry, except any that an order of spins or orbitals brings. A separate calculation of its harmonic phonons, in the same method, gave an imaginary mode. That may mean that the crystal would distort at 0 K. These values are for the structure as given.", "Through its 7 O, Sr1 shares edges with 9 Sr and 4 Hf, and corners with 6 Sr and 1 Hf. Through its 12 O, Sr2 shares faces with 5 Sr and 8 Hf, an edge with 1 Sr, and corners with 10 Sr. Through its 6 O, Hf1 shares faces with 8 Sr, and corners with 6 Hf (Hf–O–Hf 155 to 180°). Through its 6 O, Hf2 shares faces with 4 Sr, edges with 4 Sr, and corners with 1 Sr and 5 Hf (Hf–O–Hf 157 to 180°).", "Learned potentials relaxed some other structures of this formula and put them higher, and DFT didn't calculate them, so one may still be lower. The nearest is in space group I4/mmm, and is estimated to lie about 15 meV per atom higher.", "No moments survive from a start with parallel spins.", "The band gap is indirect, from the zone-boundary point k = (1, 0, 0) to a point near k = (0, 0.07, 0). At their nearest, the two edges' k-points lie 0.22 Å⁻¹ apart. The least direct gap lies at a point near k = (0, 0.07, 0). Here k is in the reciprocal axes of the conventional cell."]}, "run_times": {"relaxation_and_ground_state": ["The learned potential PET-MAD, first guess at the structure, which DFT may not use (34 atoms): 11 s on 4 vCPUs (Intel Xeon).", "r²SCAN single point, 2 runs (34 atoms, 20 k-points): 24 s and 45 s (spin-polarised) on 4 vCPUs (AMD EPYC).", "r²SCAN single point (34 atoms, 80 k-points): 17 s on 16 vCPUs (AMD EPYC).", "r²SCAN relaxation (34 atoms, 20 k-points, 5 steps): 12 s on 16 vCPUs (AMD EPYC).", "r²SCAN single point with band energies, 3 runs (34 atoms, 20 k-points): from 14 s (bands at 10 k-points) to 25 s (bands at 18 k-points) on 16 vCPUs (AMD EPYC), summing to 64 s.", "r²SCAN+SOC single point with band energies (34 atoms, 20 k-points, bands at 11 k-points): 41 s on 16 vCPUs (AMD EPYC).", "Together these used 41 vCPU-minutes."]}}